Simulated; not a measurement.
{"formula": "Ba2CuZn2P3", "space_group": "P6_3/mmc", "property": "electric field gradients and quadrupole couplings", "method": {"name": "r²SCAN", "program": "dft", "known_error": "In our tests on 74 crystals, 83 quadrupole couplings of various elements lay typically 10% from the measured ones, and within 25% four times in five, though small ones can be far off."}, "notes": ["The gradients are for atoms at rest. Vzz is the tensor's principal value of largest size. A coupling is the size of eQVzz/h, for the isotope's tabulated quadrupole moment Q (Stone, IAEA, INDC(NDS)-0833, 2021). A site's number counts its element's sites in the structure's order."], "caution": "The crystal's structure or ground state is in some doubt; see the notes after the results.", "values": {"sites": {"Ba": {"Vzz_1e21_V_per_m2": -8.95, "asymmetry": 0.0, "isotope": "137Ba", "quadrupole_coupling_size_MHz": 51.0, "highest_NQR_line_MHz": 25.5}, "Cu": {"Vzz_1e21_V_per_m2": 13.1, "asymmetry": 0.0, "Vzz_axis": "along c", "isotope": "63Cu", "quadrupole_coupling_size_MHz": 69.7, "highest_NQR_line_MHz": 34.9}, "Zn": {"Vzz_1e21_V_per_m2": 0.5, "asymmetry": 0.0, "isotope": "67Zn", "quadrupole_coupling_size_MHz": 1.46, "highest_NQR_line_MHz": 0.439}, "P1": {"Vzz_1e21_V_per_m2": -2.69, "asymmetry": 0.0}, "P2": {"Vzz_1e21_V_per_m2": -1.57, "asymmetry": 0.0}}}, "structure": {"cell": {"a": 4.163, "c": 24.064}, "sites": [["Ba", "4e", 0, 0, 0.1541], ["Cu", "2c", "1/3", "2/3", 0.25], ["Zn", "4f", "1/3", "2/3", 0.5383], ["P", "2d", "1/3", "2/3", 0.75], ["P", "4f", "1/3", "2/3", 0.0654]], "relaxed_in": "r²SCAN", "starting_structure": "a calculated one, made by putting other elements into a structure from the Materials Project or the Crystallography Open Database and relaxing it with the learned potential PET-OMat"}, "ground_state": {"method": "r²SCAN", "program": "dft", "energy_above_hull_meV_per_atom": 27, "magnetic_order": "none"}, "notes_on_the_results": {"notes": ["By Löwdin's projections, Cu's d orbitals hold 9.74 electrons, and dxy + dx²−y² − (dxz + dyz)/2 − dz² is −0.01, with z along the axis of Vzz. These counts move charge from anions to cations, so they compare only between sites with like neighbours, and to about 0.03 electron. A positive imbalance makes Vzz more positive, but uneven p orbitals, which aren't counted, often outweigh it.", "The remaining notes are on the crystal's structure and ground state.", "In r²SCAN, a gap as narrow as this crystal's is often half the real one, or less."]}, "run_times": {"this_property": ["r²SCAN single point with electric field gradients (16 atoms, 162 k-points): 17 s on 4 vCPUs (AMD EPYC).", "r²SCAN single point (16 atoms, 162 k-points): 25 s on 4 vCPUs (AMD EPYC).", "Together these used 2.8 vCPU-minutes."]}}